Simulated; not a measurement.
{"formula": "CaLa2O4", "space_group": "Pnma", "property": "electronic permittivity and Born charges", "method": {"name": "HSE06 perturbation theory, with the ions held, on the structure from r²SCAN", "program": "dft", "known_error": "In our tests of HSE06 on 19 crystals without moments, the electronic permittivity was typically 2% from the measured one, and at worst 35% too low."}, "notes": ["Those differ slightly, which adds to the error of any difference between the runs, and can by itself fail a check.", "The indices and the reflectance, at normal incidence, hold well below the gap and above the vibrations, and the polarisability is by Clausius and Mossotti's relation. A single permittivity is a mean over directions, and the single index and the reflectance follow from the mean electronic permittivity. The principal indices are listed lowest first, and the birefringence is their spread.", "Tensors have x along a and y in the plane of a and b, and a Born tensor is that of the atom at its site's listed position, with a row for each direction of the field. An element's sites are numbered in the structure's order.", "The remaining notes are on the crystal's structure and ground state.", "The gap in r²SCAN is typically 20 to 30% too narrow, by our tests."], "caution": "Some of these results are doubtful; see the notes after them.", "values": {"electronic_permittivity": 3.98, "refractive_index": 2.0, "principal_refractive_indices": [1.961, 2.001, 2.025], "birefringence": 0.064, "reflectance_below_the_gap": 0.11, "electronic_polarisability_Å3_per_formula_unit": 13.2, "electronic_permittivity_tensor": [[4.01, 0, 0], [0, 4.1, 0], [0, 0, 3.84]], "born_charges_e": [{"site": "Ca", "mean": 2.49, "tensor": [[2.57, 0, -0.11], [0, 2.44, 0], [-0.12, 0, 2.46]]}, {"site": "La1", "mean": 4.01, "tensor": [[4.16, 0, 0.02], [0, 4.5, 0], [0.21, 0, 3.38]]}, {"site": "La2", "mean": 3.92, "tensor": [[3.76, 0, -0.21], [0, 3.96, 0], [-0.22, 0, 4.03]]}, {"site": "O1", "mean": -2.54, "tensor": [[-2.48, 0, 0.25], [0, -2.7, 0], [0.26, 0, -2.44]]}, {"site": "O2", "mean": -2.6, "tensor": [[-3.03, 0, 0.09], [0, -2.61, 0], [0, 0, -2.17]]}, {"site": "O3", "mean": -2.53, "tensor": [[-2.62, 0, -0.12], [0, -2.54, 0], [-0.04, 0, -2.43]]}, {"site": "O4", "mean": -2.74, "tensor": [[-2.37, 0, 0.65], [0, -3.04, 0], [0.61, 0, -2.83]]}]}, "structure": {"cell": {"a": 10.267, "b": 3.614, "c": 11.965}, "sites": [["Ca", "4c", 0.2514, 0.25, 0.1394], ["La", "4c", 0.0643, 0.25, 0.8767], ["La", "4c", 0.1046, 0.25, 0.3914], ["O", "4c", 0.0587, 0.25, 0.5937], ["O", "4c", 0.2668, 0.25, 0.7946], ["O", "4c", 0.3358, 0.25, 0.504], ["O", "4c", 0.5389, 0.25, 0.302]], "relaxed_in": "r²SCAN", "starting_structure": "a guess, made by putting other elements into a known structure and scaling its cell"}, "ground_state": {"method": "r²SCAN", "program": "dft", "energy_above_hull_meV_per_atom": 131, "magnetic_order": "none"}, "notes_on_the_results": {"notes": ["The field's k-mesh was a little too coarse. So HSE06's response is corrected by two thirds of the change that r²SCAN shows from that mesh to a converged one, since HSE06's electronic permittivity changed by about that share in our tests. Uncorrected, the mean electronic permittivity is 3.94.", "The structure's stability wasn't tested in HSE06. In r²SCAN a vibration at Γ is imaginary, at 51i cm⁻¹.", "The remaining notes are on the crystal's structure and ground state.", "The crystal's relaxation moved far from the starting structure."]}, "run_times": {"this_property": ["HSE06 single point (28 atoms, 6 k-points): 20 s on 16 vCPUs (AMD EPYC).", "HSE06 DFPT permittivity and Born charges with their ground state (28 atoms, 6 k-points): 15 min on 16 vCPUs (AMD EPYC).", "r²SCAN DFPT permittivity and Born charges with their ground state (28 atoms, 6 k-points): 86 s on 16 vCPUs (AMD EPYC).", "r²SCAN DFPT permittivity and Born charges with their ground state (28 atoms, 24 k-points, further k-points of its own for the field's response): 25 s on 16 vCPUs (AMD EPYC).", "Together these used 4.6 vCPU-hours."]}}